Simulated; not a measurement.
{"formula": "V4GeC2P", "space_group": "P-6m2", "property": "orbital make-up of the electronic states", "method": {"name": "r²SCAN, with Löwdin's projections of the states", "program": "our DFT code", "known_error": "In our tests on 61 crystals, our DFT code and VASP agreed within 0.05 eV on a centre and 1 point on a share nine times in ten, but another choice of orbitals often changes a share by 10 to 60% of itself, and typically moves a centre by 0.1 eV, or by 0.3 for an early metal's d and 0.7 for a metal's p."}, "notes": ["Our DFT code projects the states on free atoms' orbitals, made orthogonal by Löwdin's method, and our own script averages over energy, so counts and shares are approximate.", "A shell's centre is the mean energy of the middle 80% of its filled states, over all its element's atoms, and its marks are the means around their 10% and 90% points. Its count includes its share of the bonds, so a formally empty shell has one too.", "Energies are from the Fermi level, and states are counted down to −17 eV. A shell may have gaps between its marks, so its centre is a mean and needn't be a level. Weight in a distant band can pull a mark far out, and the centre too.", "Densities of states are of both spins, and are converged to about 5%, except beside narrow peaks and in dips. Those at the Fermi level are averaged over about 0.1 eV, so beside a steep edge they take in its tail.", "The rest of the states lies in shells that aren't named, such as most elements' outer s, or in no orbital, as between the atoms. Most metals' empty p shells aren't projected on, so their neighbours' counts and shares take in part of that weight."], "values": {"filled_shells": {"V 3d": {"electrons_per_atom": 3.9, "centre_eV": -2.99, "lower_mark_eV": -7.2, "upper_mark_eV": -0.5}, "Ge 4s": {"electrons_per_atom": 1.5, "centre_eV": -9.15, "lower_mark_eV": -11.6, "upper_mark_eV": -4.9}, "Ge 4p": {"electrons_per_atom": 2.8, "centre_eV": -3.82, "lower_mark_eV": null, "upper_mark_eV": -1.6}, "C 2p": {"electrons_per_atom": 3.3, "centre_eV": -4.68, "lower_mark_eV": -6.3, "upper_mark_eV": -3.4}, "P 3p": {"electrons_per_atom": 3.6, "centre_eV": -4.56, "lower_mark_eV": -7.4, "upper_mark_eV": -1.9}}, "states_at_the_fermi_level_per_eV_per_atom": 0.67, "mean_states_per_eV_per_atom_in_ranges_from_the_fermi_level": {"−1.5 to 0 eV": 0.42, "−0.3 to 0 eV": 0.5, "0 to 0.3 eV": 0.59, "0 to 1.5 eV": 0.93}, "shares_at_the_fermi_level_percent": {"V 3d": 86, "Ge 4p": 5, "C 2p": 3, "P 3p": 2, "Ge 4s": 1, "the rest": 2}, "states_at_the_fermi_level_per_eV_per_atom_of_its_element": {"V 3d": 1.15, "Ge 4s": 0.047, "Ge 4p": 0.27, "C 2p": 0.085, "P 3p": 0.12}}, "structure": {"cell": {"a": 3.029, "c": 11.461}, "sites": [["V", "2g", 0, 0, 0.3567], ["V", "2h", "1/3", "2/3", 0.1699], ["Ge", "1a", 0, 0, 0], ["C", "2i", "2/3", "1/3", 0.2596], ["P", "1d", "1/3", "2/3", 0.5]], "relaxed_in": "r²SCAN", "starting_structure": "a calculated one from the Open Quantum Materials Database"}, "ground_state": {"method": "r²SCAN", "program": "our DFT code", "energy_above_hull_meV_per_atom": 7, "magnetic_order": "none"}, "notes_on_the_results": {"notes": ["Part of Ge 4p lies far down, among the s bands, which pull its lower mark down to −8.3 eV, so that isn't given as a value.", "Within 1.5 eV of the Fermi level the density of states, per eV and atom and averaged over about 0.1 eV, is highest (1.48) at +1.20 eV. Within 1.5 eV of the Fermi level it is lowest (0.29) at −1.10 eV."]}, "run_times": {"this_property": ["Our DFT code, r²SCAN single point with density of states (8 atoms, 507 k-points, 3,750-point k-mesh for the density of states): 44 s on 4 vCPUs (AMD EPYC)."]}}